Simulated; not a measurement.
{"formula": "BaCaIr2N2", "space_group": "P-4m2", "property": "Mössbauer parameters", "of": {"nucleus": "193Ir"}, "method": {"name": "r²SCAN", "program": "dft", "known_error": "These runs use's own PAW data, which differ from the ground state's."}, "notes": ["Spin–orbit coupling is left out, which can move the gradients at and beside Ir. In our tests it moved some heavy elements' by next to nothing, and Bi's in Bi₂Se₃ by over half."], "structure": {"cell": {"a": 3.75, "c": 7.903}, "sites": [["Ba", "1a", 0, 0, 0], ["Ca", "1d", 0, 0, 0.5], ["Ir", "2f", 0.5, 0.5, 0.2841], ["N", "2g", 0, 0.5, 0.2826]], "relaxed_in": "r²SCAN", "starting_structure": "a calculated one from the Open Quantum Materials Database"}, "values": {"sites": {"Ir": {"isomer_shift_mm_per_s": 1.8, "quadrupole_splitting_mm_per_s": -8.42, "Vzz_1e21_V_per_m2": -54.6, "asymmetry": 0.05, "Vzz_axis": "at right angles to c (towards a neighbouring N)"}}}, "ground_state": {"method": "r²SCAN", "program": "dft", "energy_above_hull_meV_per_atom": 7, "magnetic_order": "none"}, "notes_on_the_results": {"notes": ["The parameters are for atoms at rest. Velocities are for the γ ray of 73 keV. The splitting has the sign of eQVzz, for the ground level's tabulated quadrupole moment Q of +751 mb (Stone, IAEA, INDC(NDS)-0833, 2021).", "By Löwdin's projections in the DFT code, Ir's d orbitals hold 7.76 electrons, and dxy + dx²−y² − (dxz + dyz)/2 − dz² is +1.02, with z along the axis of Vzz. These counts move charge from anions to cations, so they compare only between sites with like neighbours, and to about 0.03 electron. A positive imbalance makes Vzz more positive, but uneven p orbitals, which aren't counted, often outweigh it.", "The isomer shift is against Ir metal, from the density at the nucleus by a straight line that is fitted to the measured shifts of 7 sites. So few sites make the known error itself unsure, and five of them are complex ions, which we calculated in salts of our own choice."]}, "run_times": {"this_property": ["r²SCAN single point with electric field gradients (6 atoms, 3,388 k-points): 74 s on 4 vCPUs (Intel Xeon).", "r²SCAN single point with electric field gradients on a coarser k-mesh as a check (6 atoms, 1,690 k-points): 37 s on 4 vCPUs (Intel Xeon).", "r²SCAN single point (6 atoms, 784 k-points): 23 s on 4 vCPUs (AMD EPYC).", "Together these used 8.9 vCPU-minutes."]}}